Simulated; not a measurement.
{"material": "V₂AlC on 6H-SiC(000-1)", "family": "contacts to silicon carbide", "design": {"semiconductor": "6H-SiC", "face": "(000-1)", "contact": "V2AlC"}, "name": "V₂AlC on 6H-SiC(000-1)", "semiconductor": "6H-SiC", "semiconductor_face": "(000-1)", "contact": "V2AlC", "contact_structure": "MAX phase", "contact_space_group": "P6_3/mmc", "spin": "none, so any magnetic order is left out", "terminating_element": null, "segregated_element": null, "method": "Periodic cells of alternating semiconductor and contact, each with two interfaces and its own orientation of the contact, which takes the strain. The learned potential PET-MAD chose each cell's endings and arrangement. Our DFT code then relaxed all but the semiconductor's middle in r²SCAN (PAW, 480 eV). A barrier joins r²SCAN's Fermi level to the bulk's HSE06 band edges through the electrostatic potential in that middle, with spin–orbit coupling in the valence edge. It is the named face's, and the interface energy is the mean of that face's and the opposite one's. The interface energy is against the bulk semiconductor and the strained contact, whose strain energy is the learned potential's, at the chemical potentials given, which are in the middle of any range that is left free, and against the pure element for any added atoms. That with no reservoir has each cell at the potentials that favour it least, of those that the two crystals allow. A relaxation has settled once its forces are under 0.12 eV/Å and the next step promises under 0.03 eV, or once they are under 0.35 eV/Å and two steps have gained under 0.03 eV.", "check_against_measurements": {"summary": "This method failed its comparison with measurements on such contacts. Against 8 published barriers of cleanly laid or reacted contacts on bare 6H-SiC, it was 0.39 eV off (root mean square), and 0.18 eV too high on average. Seven more, on oxygen-covered 3C-SiC, were 0.71 eV too low. Over all 15, the difference between two contacts was 0.51 eV off, which is worse than the 0.41 eV of predicting none, and had the right sign in only 12 of 23 pairs that differ by 0.2 eV or more. Most compounds, and interface energies, are unchecked. The calculated gaps are 0.11 to 0.14 eV under the measured ones in Hara's thesis (Kyoto University). So these values are this method's, and aren't known to be a real contact's.", "properties": {}}, "notes": ["with one cell, the barrier is that of the arrangement found, and another search could give a different one", "on this polar face the barrier is rough, as the potential's slope in the semiconductor's middle is followed in a straight line to the face", "every interface is clean and at 0 K; the search lets the outer 3 to 4 Å of each crystal mix, which for a reactive metal can take up most or all of the contact, as that may be only 11 Å thick", "the search is short and can miss the lowest arrangement, and the barriers have no image lowering or band bending", "the k-mesh is shifted to leave out the zone's centre, so states at a band's very edge aren't sampled; a negative barrier means that the Fermi level lies in the band, and its size is rough", "VASP supplied the band edges' small steps from the k-mesh to the true extrema, and the spin–orbit shift", "the search could add or remove outer atoms, so the element that meets the contact needn't be the one that usually ends this face"], "electron_barrier_eV": 0.49, "hole_barrier_eV": 2.42, "hse06_band_gap_eV": 2.91, "interface_energy_J_per_m2": 0.39, "interface_energy_with_no_reservoir_J_per_m2": 1.42, "values_are": "means over the cells", "cells_without_a_result": 0, "barrier_standard_error_eV": 0.27, "barrier_standard_error_is": "from the 0.27 eV by which such a contact's cells usually scatter", "chemical_potentials_against_the_elements_eV": {"Si": -0.36, "C": -0.36, "V": -0.53, "Al": -1.06}, "cells": [{"contact_face": "(0001)", "contact_strains_percent": [6.7, 6.7], "area_angstrom2": 24.6, "formula": "C36Al6Si27V18", "electron_barrier_eV": 0.49, "hole_barrier_eV": 2.42, "interface_energy_J_per_m2": 0.39, "rough_electron_barrier_at_the_opposite_face_eV": 0.09, "k_mesh": [6, 6, 1], "largest_force_eV_per_angstrom": 0.094, "relaxation_settled": true, "thickest_mixed_layer_angstrom": 0.0, "contact_atoms": 33, "contact_atoms_over_3.6_angstrom_from_the_semiconductors": 21, "structure_from_the_learned_potential": {"lattice_angstrom": [[4.615, 2.664, 0.0], [-4.615, 2.664, 0.0], [3.074, -0.016, 39.019]], "species": ["V", "V", "V", "C", "C", "C", "V", "V", "V", "Si", "Si", "Si", "C", "C", "C", "Si", "Si", "Si", "C", "C", "C", "Si", "Si", "Si", "C", "C", "C", "Si", "Si", "Si", "C", "C", "C", "Si", "Si", "Si", "C", "C", "C", "Si", "Si", "Si", "C", "C", "C", "Si", "Si", "Si", "C", "C", "C", "Si", "Si", "Si", "C", "C", "C", "Si", "Si", "Si", "C", "C", "C", "V", "V", "V", "C", "C", "C", "V", "V", "V", "Al", "Al", "Al", "V", "V", "V", "C", "C", "C", "V", "V", "V", "Al", "Al", "Al"], "cartesian_positions_angstrom": [[3.079, 1.782, -14.276], [0.002, 1.782, -14.276], [-3.075, 1.782, -14.276], [0.001, 0.007, -13.267], [1.54, 2.671, -13.267], [-1.537, 2.671, -13.267], [0.001, 3.559, -12.209], [1.539, 0.894, -12.209], [3.077, 3.559, -12.209], [1.537, 4.443, -10.346], [-0.001, 1.779, -10.346], [3.076, 1.778, -10.346], [1.538, 0.891, -9.761], [-0.001, 3.555, -9.761], [3.076, 3.555, -9.761], [-3.076, 3.555, -7.86], [0.0, 3.554, -7.86], [3.077, 3.554, -7.86], [0.001, 5.33, -7.259], [-1.538, 2.665, -7.259], [1.539, 2.666, -7.258], [-1.537, 2.665, -5.346], [0.001, 0.001, -5.346], [1.539, 2.665, -5.346], [1.539, 0.889, -4.729], [-1.538, 0.888, -4.729], [0.001, 3.553, -4.729], [1.538, 0.888, -2.831], [-1.538, 0.888, -2.831], [0.0, 3.553, -2.831], [0.0, 1.776, -2.204], [1.538, 4.441, -2.204], [-1.538, 4.441, -2.204], [0.0, 1.776, -0.317], [1.538, 4.441, -0.317], [-1.538, 4.441, -0.317], [-1.538, 2.664, 0.307], [0.0, 0.0, 0.307], [1.538, 2.664, 0.307], [-1.538, 2.664, 2.2], [0.0, 0.0, 2.2], [1.538, 2.664, 2.2], [0.0, 1.776, 2.831], [1.538, 4.441, 2.831], [-1.538, 4.441, 2.831], [-0.001, 1.775, 4.714], [1.539, 4.439, 4.714], [-1.539, 4.438, 4.714], [1.537, 0.886, 5.349], [-1.538, 0.885, 5.349], [0.001, 3.551, 5.349], [1.538, 0.885, 7.226], [-1.539, 0.885, 7.226], [-0.001, 3.549, 7.226], [-0.0, -0.004, 7.86], [-1.539, 2.661, 7.861], [1.538, 2.661, 7.86], [0.002, -0.002, 9.741], [-1.537, 2.662, 9.742], [1.54, 2.662, 9.741], [-1.537, 0.885, 10.412], [-3.075, 3.55, 10.412], [0.002, 3.55, 10.412], [0.0, 1.776, 12.006], [3.077, 1.776, 12.006], [-3.076, 1.776, 12.006], [-1.538, 2.664, 13.05], [1.539, 2.664, 13.05], [0.0, 0.0, 13.05], [-1.536, 0.888, 14.044], [0.002, 3.553, 14.044], [1.54, 0.888, 14.044], [-0.001, 1.777, 16.214], [-3.078, 1.777, 16.214], [3.075, 1.777, 16.214], [1.537, 0.883, 18.361], [-1.54, 0.883, 18.361], [-0.002, 3.548, 18.361], [1.536, 2.661, 19.396], [-1.541, 2.661, 19.396], [-0.002, -0.003, 19.396], [-0.001, 1.772, 20.426], [-3.078, 1.772, 20.426], [3.075, 1.772, 20.426], [1.536, 0.882, 22.579], [-1.541, 0.882, 22.579], [-0.002, 3.547, 22.579]]}, "structure_relaxed_in_r2scan": {"lattice_angstrom": [[4.615, 2.664, 0.0], [-4.615, 2.664, 0.0], [3.074, -0.006, 38.888]], "species": ["V", "V", "V", "C", "C", "C", "V", "V", "V", "Si", "Si", "Si", "C", "C", "C", "Si", "Si", "Si", "C", "C", "C", "Si", "Si", "Si", "C", "C", "C", "Si", "Si", "Si", "C", "C", "C", "Si", "Si", "Si", "C", "C", "C", "Si", "Si", "Si", "C", "C", "C", "Si", "Si", "Si", "C", "C", "C", "Si", "Si", "Si", "C", "C", "C", "Si", "Si", "Si", "C", "C", "C", "V", "V", "V", "C", "C", "C", "V", "V", "V", "Al", "Al", "Al", "V", "V", "V", "C", "C", "C", "V", "V", "V", "Al", "Al", "Al"], "cartesian_positions_angstrom": [[3.078, 1.783, -14.326], [0.001, 1.783, -14.326], [-3.076, 1.783, -14.326], [0.001, 0.004, -13.323], [1.539, 2.669, -13.323], [-1.538, 2.669, -13.323], [0.001, 3.553, -12.25], [1.539, 0.888, -12.25], [3.078, 3.553, -12.25], [1.539, 4.444, -10.374], [0.001, 1.779, -10.374], [3.077, 1.779, -10.374], [1.539, 0.891, -9.744], [0.001, 3.556, -9.744], [3.077, 3.556, -9.744], [-3.077, 3.556, -7.865], [-0.0, 3.556, -7.865], [3.077, 3.556, -7.865], [-0.0, 5.332, -7.248], [-1.538, 2.668, -7.248], [1.538, 2.668, -7.248], [-1.538, 2.666, -5.349], [0.001, 0.001, -5.349], [1.539, 2.666, -5.35], [1.539, 0.889, -4.723], [-1.538, 0.889, -4.723], [0.001, 3.554, -4.723], [1.538, 0.888, -2.831], [-1.538, 0.888, -2.831], [0.0, 3.553, -2.831], [0.0, 1.776, -2.204], [1.538, 4.441, -2.204], [-1.538, 4.441, -2.204], [0.0, 1.776, -0.317], [1.538, 4.441, -0.317], [-1.538, 4.441, -0.317], [-1.538, 2.664, 0.307], [0.0, 0.0, 0.307], [1.538, 2.664, 0.307], [-1.538, 2.664, 2.2], [0.0, 0.0, 2.2], [1.538, 2.664, 2.2], [0.0, 1.776, 2.831], [1.538, 4.441, 2.831], [-1.538, 4.441, 2.831], [-0.001, 1.777, 4.721], [1.538, 4.441, 4.721], [-1.539, 4.441, 4.721], [1.538, 0.888, 5.35], [-1.539, 0.889, 5.35], [-0.001, 3.553, 5.35], [1.538, 0.888, 7.24], [-1.539, 0.888, 7.24], [-0.0, 3.552, 7.24], [-0.0, -0.0, 7.864], [-1.538, 2.664, 7.865], [1.538, 2.664, 7.865], [-0.001, -0.001, 9.765], [-1.539, 2.664, 9.766], [1.538, 2.664, 9.765], [-1.539, 0.887, 10.411], [-3.077, 3.552, 10.411], [-0.001, 3.552, 10.411], [-0.001, 1.774, 12.063], [3.076, 1.774, 12.063], [-3.078, 1.774, 12.063], [-1.539, 2.662, 13.093], [1.537, 2.662, 13.093], [-0.001, -0.003, 13.093], [-1.539, 0.885, 14.075], [-0.001, 3.55, 14.075], [1.537, 0.885, 14.075], [-0.001, 1.773, 16.208], [-3.078, 1.773, 16.208], [3.076, 1.773, 16.208], [1.537, 0.885, 18.301], [-1.54, 0.885, 18.301], [-0.002, 3.55, 18.301], [1.537, 2.663, 19.331], [-1.54, 2.663, 19.331], [-0.002, -0.002, 19.331], [-0.002, 1.776, 20.359], [-3.078, 1.776, 20.359], [3.075, 1.776, 20.359], [1.536, 0.885, 22.461], [-1.54, 0.885, 22.461], [-0.002, 3.55, 22.461]]}}], "notes_on_the_results": {"notes": ["the search could add or remove atoms at the chemical potentials given, as if from a reservoir, and the interface energy includes what that gained; had the two crystals been their only source, with pure elements left over, the same cells would give 1.42 J/m², or less if those elements reacted in turn"]}, "run_times": ["structure search with the learned potential PET-MAD, 3 runs (87 to 218 atoms): 667 to 1,436 s each on 16 vCPUs (AMD EPYC).", "r²SCAN relaxation in our DFT code (87 atoms): 112 s on 16 vCPUs (Intel Xeon).", "r²SCAN single point in our DFT code (87 atoms): 310 s on 16 vCPUs (Intel Xeon)."]}